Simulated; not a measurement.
{"formula": "Mg3Bi", "space_group": "Pm-3m", "property": "Bader charges", "method": {"name": "r²SCAN, with Bader's analysis of the density", "program": "our DFT code", "known_error": "In our tests on over 100 crystals, our DFT code's and VASP's mean charges of an element differed by 0.01 e in the median, and by about 0.3 e at most, in perchlorates, where our DFT code's match a calculation with all the electrons."}, "notes": ["A Bader charge is not an oxidation state: in a salt it's usually smaller, and in an alloy it also counts how the atoms share the space.", "Our own script averages the atoms' charges, and gives any maximum of the density on a bond between two like atoms of a non-metal or metalloid to those atoms.", "Electrons between the atoms, as in an electride, count as an atom's unless the density has a maximum there.", "The values leave out spin–orbit coupling."], "caution": "The crystal's structure or ground state is in some doubt; see the notes after the results.", "structure": {"cell": {"a": 4.578}, "sites": [["Mg", "3c", 0, 0.5, 0.5], ["Bi", "1a", 0, 0, 0]], "relaxed_in": "r²SCAN", "starting_structure": "a calculated one from the Materials Project"}, "values": {"mean_charges_e": {"Mg": 0.91, "Bi": -2.72}, "mean_basin_volumes_Å3": {"Mg": 13.8, "Bi": 54.4}}, "ground_state": {"method": "r²SCAN", "program": "our DFT code", "energy_above_hull_meV_per_atom": 94, "magnetic_order": "none"}, "notes_on_the_results": {"notes": ["The remaining notes are on the crystal's structure and ground state.", "Learned potentials relaxed some other structures of this formula and put them higher, and DFT didn't calculate them, so one may still be lower."]}, "run_times": {"this_property": ["Our DFT code, r²SCAN single point with Bader charges (4 atoms, 2,916 k-points): 10 s on 4 vCPUs (AMD EPYC)."]}}